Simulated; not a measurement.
{"formula": "ErPdAs", "space_group": "Pnma", "property": "dilute substitutional solute", "of": {"solute": "Pt"}, "method": {"name": "r²SCAN supercell, relaxed in a fixed cell and corrected for its strain", "program": "our DFT code", "known_error": "In pure non-magnetic metals, plain r²SCAN missed 22 measured heats of solution by 0.13 eV on average and up to 0.5, 32 changes of volume by 0.6 Å³ and up to 3.8, with transition metals' the worst, and 18 bindings with a vacancy by 0.07 eV and up to 0.2, and all three heats at saturation were 0.3 to 0.7 eV too high; no compound was checked."}, "notes": ["One atom of Pt took the place of one of Pd or As or Er in a supercell of 48 atoms that repeats every 10.5 Å, and the atoms were relaxed in the fixed cell. Each of three unlike sites was calculated.", "No site between the atoms was calculated. Each cell was relaxed again after the Pt had been pushed 0.3 Å off its place, so that no symmetry could hold it. That gained no more than 0.02 eV. A lower form may still have been missed. Zero-point motion and the entropy of vibrations are left out. The 4f electrons of Er are held in the core, so their moments are left out, and their number can't change.", "The remaining notes are on the crystal's structure and ground state.", "Er is calculated as trivalent, with its 4f electrons held in the core, so their moment and levels are left out. Its PAW file is pslibrary's, regenerated with an added f projector that was set by agreement with VASP."], "caution": "Some of these results are doubtful; see the notes after them.", "structure": {"cell": {"a": 6.998, "b": 4.072, "c": 7.88}, "sites": [["Er", "4c", 0.0338, 0.25, 0.1926], ["Pd", "4c", 0.1408, 0.25, 0.5632], ["As", "4c", 0.2441, 0.25, 0.8794]], "relaxed_in": "r²SCAN", "starting_structure": "a calculated one from the Materials Project"}, "values": {"replaces": "Pd", "heat_of_solution_from_its_element_eV": -0.32, "chemical_potential_of_the_replaced_atom_for_that_heat_from_its_element_eV": -0.36, "heat_of_solution_at_saturation_eV": 0.23, "change_of_volume_Å3_per_solute_atom": -0.2}, "ground_state": {"method": "r²SCAN", "program": "our DFT code", "energy_above_hull_meV_per_atom": 3, "magnetic_order_without_4f_moments": "none"}, "notes_on_the_results": {"notes": ["Its heat of solution on Pd is −0.32 eV, counted from fcc Pt (space group Fm-3m), so dissolving it gives off heat. That is for the growth of the host that favours the solute most, with a chemical potential, counted from the element at 0 K, of −0.36 eV for Pd, in equilibrium with solid ErAs from the Materials Project and solid ErPd₅As from Alexandria. The heat would be 0.47 eV on As and 1.01 eV on Er, in the growth that favours each. So those differences needn't be site preferences. The Pt prefers the site of Pd to that of As by 1.19 eV where the host is grown poorest in Pd or Er, and the site of Pd to that of As by 0.79 eV where it is poorest in As. At saturation the heat on Pd is 0.23 eV, with chemical potentials, counted from the elements at 0 K, of −0.55 eV for Pt and −0.36 eV for Pd, in equilibrium with solid ErAs from the Materials Project, solid ErPd₅As from Alexandria, solid PtAs₂ from the Materials Project and solid ErPt₃ from the Materials Project. That heat depends on how stable solid ErPd₅As really is, for which only a predicted structure was used. The higher the heat at saturation, the less dissolves.", "With the Pt on Pd, relaxing moves the nearest atoms: 4 As by 0.02 Å outwards on average; 2 Pd by 0.01 Å inwards; 3 Er by 0.02 Å inwards. The Pt ends 0.12 Å off the site, and as nearest neighbours has 4 As at 2.57 to 2.94 Å, 3 Er at 3.07 Å and 2 Pd at 3.08 Å. By the cell's stress and the host's bulk modulus, each atom of Pt would hardly change the crystal's volume, by −0.2 Å³. The Pt has next to no moment.", "On As the Pt would change the volume by +2.7 Å³, and has 4 Pd at 2.73 to 2.82 Å and 5 Er at 2.78 to 2.88 Å.", "With the Pt on Er, a check fails. It seems to shift the Fermi level of so small a supercell, which can make its energy far too high. That bears only on a much dearer site's figure.", "Only the neutral solute was calculated. The host's bands only touch or overlap slightly, so the real crystal may have a gap, and a charged solute may then cost less.", "The remaining notes are on the crystal's structure and ground state.", "Learned potentials relaxed some other structures of this formula and put them higher, and DFT didn't calculate them, so one may still be lower.", "The ground state's bands, in r²SCAN, touch or overlap only slightly, and that functional can close a real gap."]}, "run_times": {"this_property": ["Choice of a supercell: 3 s on 16 vCPUs (AMD EPYC).", "Our DFT code, r²SCAN single point, 9 runs: from 11 s (12 atoms, 768 k-points) to 5.2 min (48 atoms, 192 k-points) on 16 vCPUs, summing to 13 min.", "Our DFT code, r²SCAN relaxation in a fixed cell, 9 runs (48 atoms, 16 k-points): from 23 s (4 steps) to 2.7 min (7 steps) on 16 vCPUs, summing to 12 min.", "Together these used 6.6 vCPU-hours.", "Its runs, timed or not, include those on the perfect crystal, but not any shared ones behind its elements' energies and its competing phases."]}}